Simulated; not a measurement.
{"stack_from_the_bottom_up": "Mo(110) | 4 atomic planes of TaC(001) | Mo(110)", "subject": "The electrical resistance and the adhesion of a thin crystalline layer between two conductors, as at the floor of a via in a chip's wiring.", "series": ["Conductors on both sides of 4 atomic planes of TaC(001) (what changes is the conductor, and with it the match of the lattices)", "Liners between two crystals of Mo(110) (what changes is the liner, which is one sheet, a film of about 1 nm, or a few such films)"], "method": {"structure": "Plane-wave PAW r²SCAN in our DFT code, at 0 K, with a smooth cutoff centred on 450 eV and no spin–orbit coupling. The slab has 108 atoms and 49 Å², with vacuum beyond it and a dipole correction. Its crystals share one plane lattice, at which each bulk was relaxed along the normal. Each lead's outer planes keep that bulk's spacing, and the upper ones move as one block. The rest was relaxed with 16 k-points in the plane and 0.2 eV of Gaussian smearing, without spin.", "search": "The learned potentials PET-MAD-XS and PET-MAD proposed forms, in 540 relaxations and short anneals. Those varied each crystal's translation and twin, and the number of each lead's atoms at its face (by whole formula units), which come from or go to its bulk. 2 of 2 independent searches ended within 0.01 J/m² of PET-MAD's lowest. r²SCAN relaxed 6 forms, and the lowest that kept both leads' crystals whole is given. The faces, their terminations and orientation, and the repeat were chosen, and not searched. The interfaces were kept sharp, so mixing and reaction weren't tried.", "resistance": "Landauer transmission at zero bias between two semi-infinite perfect crystals, from plane-wave PAW DFT in our DFT code, in r²SCAN, PBEsol and LAK (the meta-GGA of Lebeda, Aschebrock and Kümmel), all on one structure. The junction's potential comes from a slab of 178 atoms, with about 15 Å or more of each crystal, k-points that span 38 Å or more, a Gaussian smearing of 0.1 eV and no search for lower electronic states. Each crystal's potential comes from a bulk run of its own. The plane waves fade out smoothly around 450 eV in r²SCAN, 390 eV in PBEsol and 570 eV in LAK. The conductance per area, G, is averaged over the electrons' energies at 300 K, with the atoms at rest, and is summed over 112 inequivalent k-points in r²SCAN, on a fixed mesh of 22×10. With G₁ and G₂ the perfect crystals' ballistic conductances, the specific resistance is 1/G − (1/G₁ + 1/G₂)/2, a formula that takes the arriving electrons' directions to be randomised. 1 fΩ m² is 10⁻¹⁵ Ω m².", "adhesion": "The work of adhesion parts two materials. A bare lead is left with a perfect, pure face, for which any atoms come from or go to its bulk, and a film stays on its other side. The stack has the same layers from both ends, so only its upper side was parted. Each half keeps the stack's plane lattice, and was shaken and relaxed by r²SCAN, with no search for reconstructions. The energies are single points with 36 k-points and 0.15 eV of smearing, extrapolated to none, each with a search for lower electronic states, which tries other magnetic orders in r²SCAN only. PBEsol and RPBE use r²SCAN's structures, scaled evenly to their own mean volume of the two leads."}, "checks_and_errors": {"resistance": "This method missed its lab check. On sharp joins of 27 pairs of elemental metals, the main method differed from the resistances measured in cold, mostly sputtered multilayers by a factor of 1.8 on average, with 16 too high, and several off by over threefold. A magnet counted by a quarter of the sum of its two spins' resistances. Without the 4 pairs that mix most in those samples the mean factor was 1.6. Where two pairs' measurements differ by over 75%, it ordered them rightly 83% of the time. Through a layer of h-BN it was many orders of magnitude under the one measurement, whose transferred sheet may not have been in clean contact. We found no usable measurement for a conducting liner, a residue or a compound's join. As a second code, SIESTA with TBtrans repeated 88 of our smaller junctions in PBEsol, on the same structures and by the same formula. Of those, 53 had a liner or residue, and 81 were drawn at random. It gave no result on 2 more. It hadn't finished 2 more. Our DFT code's whole resistance differed from SIESTA's by a median 1.9%, and by at most 17%.", "adhesion": "Works of adhesion missed our lab check, on 12 similar pairs, nearly all with Cu. Clean cells at 0 K differed from the measurements, most of which were made hot, by 99% of their size on average (10 too high).", "our_tests_of_these_stacks": "In 12 stacks, longer leads with refined k-points moved the resistance by under 4%, but by 9% through graphene. In eight, denser k-points moved the work by under 1%. Relaxing 4 Å more of each lead moved the work by up to 3%, and the resistance by up to 4% in six joins and by 5, 9 and 21% through three crystalline films. In 11 such stacks drawn at random, a search of twice the effort from another seed found a form over 0.01 J/m² lower once, by 0.08 J/m². The match matters more: Mo(001) | TiN(001) | Mo(001) had about three times the resistance and twice the adhesion with Mo[100] along TiN[110], atom for atom, as with their cube axes aligned, at 8:9 cells.", "limits": "The film has no vacancies or grain boundaries, and its atoms are at rest, so it lacks a real film's own resistivity, and its resistance needn't rise with its thickness. A real liner is often amorphous, off its formula or oxidised. A small repeat has no widely spaced misfit dislocations, and fixes the crystals' orientation and strain."}, "layers_in_r²SCAN": {"lower Mo": {"crystal": "bcc", "surface_cells": 7, "principal_strains_in_the_plane_percent": [0.4, 0.0], "strain_along_the_normal_percent": -0.2}, "TaC": {"crystal": "rock salt", "surface_cells": 5, "principal_strains_in_the_plane_percent": [-0.1, -0.8], "height_from_its_lowest_atom_to_its_highest_A": 7.67, "mean_and_largest_distance_of_an_atom_from_its_crystal's_site_A": [0.12, 0.48], "least_angle_between_its_closest_rows_of_metal_atoms_and_those_of_the_crystal_below_deg": 9}, "upper Mo": {"crystal": "bcc", "surface_cells": 7, "principal_strains_in_the_plane_percent": [0.4, 0.0], "strain_along_the_normal_percent": -0.2, "least_angle_between_its_closest_rows_of_metal_atoms_and_those_of_the_crystal_below_deg": 9}, "atoms_added_to_the_lower_and_the_upper_lead's_perfect_face": [-1, -1]}, "resistance": {"by_method": {"r²SCAN": {"specific_resistance_fOhm_m2": 2.68, "conductance_per_fOhm_m2": 0.282, "perfect_crystal's_ballistic_conductance_per_fOhm_m2": 1.16, "percent_of_channels_reflected": 75.6, "change_in_the_resistance_on_every_other_k_point_percent": -0.4}, "PBEsol": {"specific_resistance_fOhm_m2": 2.51, "conductance_per_fOhm_m2": 0.2984, "perfect_crystal's_ballistic_conductance_per_fOhm_m2": 1.19, "percent_of_channels_reflected": 75.0, "change_in_the_resistance_on_every_other_k_point_percent": 0.4}, "LAK": {"specific_resistance_fOhm_m2": 2.82, "conductance_per_fOhm_m2": 0.2688, "perfect_crystal's_ballistic_conductance_per_fOhm_m2": 1.11, "percent_of_channels_reflected": 75.7, "change_in_the_resistance_on_every_other_k_point_percent": -1.4}}, "range_across_methods_as_percent_of_their_mean": 11.4, "what_it_adds_to_a_via_of_10_by_10_nm_in_r²SCAN_ohm": 26.8}, "adhesion": {"TaC | upper Mo": {"work_of_adhesion_J_m2": {"r²SCAN": 3.31, "PBEsol": 3.62, "RPBE": 2.77}, "work_functions_of_the_parted_faces_in_r²SCAN_eV": {"lower half": 3.49, "upper half": 4.54}}}, "with_copper_for_comparison": {"Cu(111) | 4 atomic planes of TaC(001) | Cu(111)": {"specific_resistance_fOhm_m2": {"r²SCAN": 2.02, "PBEsol": 1.99, "LAK": 2.07}, "work_of_adhesion_J_m2": {"r²SCAN": 1.88, "PBEsol": 2.13, "RPBE": 1.31}}}, "bonds_and_charges_in_r²SCAN": {"lower Mo | TaC": {"spacing_of_the_two_first_layers_A": 2.18, "their_ranges_of_heights_A": [0.38, 0.65], "pairs_of_the_two_materials": {"Mo-C": {"shortest_A": 2.14, "within_2.65_A": {"per_nm2": 12.2, "mean_A": 2.21}}, "Mo-Ta": {"shortest_A": 2.63, "within_3.48_A": {"per_nm2": 42.6, "mean_A": 3.11}}}, "atoms_at_the_interface": {"lower Mo": {"Mo": {"atoms": 6, "mean_bader_charge_e": 0.15}}, "TaC": {"Ta": {"atoms": 5, "mean_bader_charge_e": 1.75}, "C": {"atoms": 5, "mean_bader_charge_e": -1.93}}}}, "TaC | upper Mo": {"spacing_of_the_two_first_layers_A": 2.18, "their_ranges_of_heights_A": [0.65, 0.38], "pairs_of_the_two_materials": {"C-Mo": {"shortest_A": 2.14, "within_2.65_A": {"per_nm2": 12.2, "mean_A": 2.21}}, "Ta-Mo": {"shortest_A": 2.63, "within_3.48_A": {"per_nm2": 42.6, "mean_A": 3.11}}}, "atoms_at_the_interface": {"TaC": {"Ta": {"atoms": 5, "mean_bader_charge_e": 1.75}, "C": {"atoms": 5, "mean_bader_charge_e": -1.93}}, "upper Mo": {"Mo": {"atoms": 6, "mean_bader_charge_e": 0.15}}}}, "the leads' deeper relaxed planes": {"lower Mo": {"Mo": {"atoms": 14, "mean_bader_charge_e": 0.01}}, "upper Mo": {"Mo": {"atoms": 14, "mean_bader_charge_e": 0.01}}}, "net_bader_charge_e_per_nm2": {"lower Mo": 1.9, "TaC": -3.9, "upper Mo": 1.9}}, "structure": {"about": "The relaxed slab. Its first 14 atoms and its next 14 are perfect crystal, which the lower and the upper lead continue.", "cell_A": [[4.4579, 0.0, 0.0], [-2.2289, 11.07, 0.0], [0.0, 0.0, 43.0]], "atoms_A": [["Mo", 2.229, 4.744, 8.724], ["Mo", 0.0, 3.163, 8.724], ["Mo", 2.229, 1.581, 8.724], ["Mo", 0.0, 0.0, 8.724], ["Mo", 0.0, 9.489, 8.724], ["Mo", 2.229, 7.907, 8.724], ["Mo", 0.0, 6.326, 8.724], ["Mo", 2.229, 3.163, 6.5], ["Mo", 0.0, 1.581, 6.5], ["Mo", 2.229, 0.0, 6.5], ["Mo", 2.229, 9.489, 6.5], ["Mo", 0.0, 7.907, 6.5], ["Mo", 2.229, 6.326, 6.5], ["Mo", 0.0, 4.744, 6.5], ["Mo", 0.001, 3.465, 33.105], ["Mo", 2.23, 1.883, 33.105], ["Mo", 0.001, 0.302, 33.105], ["Mo", 0.001, 9.79, 33.105], ["Mo", 2.23, 8.209, 33.105], ["Mo", 0.001, 6.628, 33.105], ["Mo", 2.23, 5.046, 33.105], ["Mo", 0.001, 5.046, 35.329], ["Mo", 2.23, 3.465, 35.329], ["Mo", 0.001, 1.883, 35.329], ["Mo", 2.23, 0.302, 35.329], ["Mo", 2.23, 9.79, 35.329], ["Mo", 0.001, 8.209, 35.329], ["Mo", 2.23, 6.628, 35.329], ["Mo", 2.228, 9.784, 15.442], ["Mo", -0.001, 7.987, 15.548], ["Mo", 2.23, 6.266, 15.537], ["Mo", 0.001, 4.441, 15.426], ["Mo", 2.231, 2.892, 15.167], ["Mo", 2.227, 0.26, 15.186], ["Mo", 2.23, 7.919, 13.266], ["Mo", -0.001, 6.317, 13.264], ["Mo", 2.23, 4.754, 13.18], ["Mo", 0.001, 3.162, 13.119], ["Mo", 2.229, 1.579, 13.017], ["Mo", -0.001, -0.002, 13.129], ["Mo", -0.001, 9.48, 13.183], ["Mo", 2.23, 6.339, 10.992], ["Mo", 0.001, 4.756, 10.969], ["Mo", 2.229, 3.185, 10.902], ["Mo", 0.0, 1.581, 10.912], ["Mo", 0.0, 11.047, 10.906], ["Mo", 2.228, 9.478, 10.971], ["Mo", -0.001, 7.896, 10.994], ["Ta", 0.001, 6.046, 17.721], ["Ta", 2.229, 8.195, 17.733], ["Ta", 0.0, 10.359, 17.642], ["Ta", 0.001, 1.565, 17.409], ["Ta", 2.23, 3.868, 17.614], ["C", 0.0, 8.199, 17.699], ["C", 2.229, 10.38, 17.551], ["C", 2.229, 1.578, 17.081], ["C", 0.001, 3.85, 17.511], ["C", 2.229, 6.038, 17.661], ["Ta", 0.0, 8.224, 19.896], ["Ta", 2.229, 10.437, 19.769], ["Ta", 2.23, 1.568, 19.63], ["Ta", 0.001, 3.777, 19.72], ["Ta", 2.229, 6.017, 19.863], ["C", 0.0, 10.434, 19.813], ["C", 0.0, 1.573, 19.629], ["C", 2.23, 3.785, 19.76], ["C", 0.0, 6.007, 19.883], ["C", 2.229, 8.224, 19.927], ["Ta", 0.001, 10.423, 22.06], ["Ta", 0.001, 1.566, 21.933], ["Ta", 2.229, 3.774, 21.965], ["Ta", 0.0, 6.014, 22.108], ["Ta", 2.229, 8.222, 22.199], ["C", 2.23, 1.567, 21.901], ["C", 0.001, 3.783, 21.946], ["C", 2.229, 6.005, 22.069], ["C", 0.001, 8.218, 22.199], ["C", 2.23, 10.427, 22.015], ["Ta", 2.23, 1.595, 24.095], ["Ta", 0.0, 3.744, 24.107], ["Ta", 2.229, 5.923, 24.214], ["Ta", 0.0, 8.226, 24.419], ["Ta", 2.23, 10.502, 24.186], ["C", 2.229, 3.753, 24.167], ["C", 0.0, 5.941, 24.317], ["C", 2.23, 8.212, 24.748], ["C", 0.001, 10.481, 24.278], ["C", 0.001, 1.592, 24.13], ["Mo", 2.231, 9.531, 26.642], ["Mo", 2.228, 6.899, 26.661], ["Mo", 0.0, 5.35, 26.402], ["Mo", 2.229, 3.524, 26.291], ["Mo", 0.002, 1.803, 26.281], ["Mo", 2.23, 0.007, 26.386], ["Mo", 0.002, 0.31, 28.646], ["Mo", 0.002, 9.792, 28.699], ["Mo", 2.23, 8.212, 28.811], ["Mo", 0.0, 6.628, 28.709], ["Mo", 2.229, 5.037, 28.648], ["Mo", 0.002, 3.473, 28.564], ["Mo", 2.229, 1.871, 28.562], ["Mo", 0.002, 1.895, 30.834], ["Mo", 2.231, 0.312, 30.858], ["Mo", 2.23, 9.814, 30.923], ["Mo", 0.001, 8.209, 30.917], ["Mo", 2.23, 6.605, 30.926], ["Mo", 0.0, 5.035, 30.86], ["Mo", 2.229, 3.452, 30.837]]}, "run_times": ["r²SCAN relaxation of a bulk crystal, in our DFT code (1 atoms): 4 s on 8 vCPUs (AMD EPYC).", "r²SCAN relaxation of a bulk crystal, in our DFT code (2 atoms): 11 s on 16 vCPUs (Intel Xeon).", "r²SCAN relaxation of the bulk crystals on their common plane lattice, in our DFT code (2 atoms): 43 s on 16 vCPUs (Intel Xeon 6975P-C).", "search for the stack's forms with the learned potentials PET-MAD-XS and PET-MAD, 2 runs (108 atoms): 553 to 588 s each on 16 vCPUs (Intel Xeon).", "r²SCAN relaxation of the stack, in our DFT code, 6 runs (107 to 110 atoms): 960 to 3,636 s each on 16 vCPUs (AMD EPYC, Intel Xeon).", "r²SCAN single point of a strained bulk crystal, in our DFT code (1 atoms): 27 s on 16 vCPUs (Intel Xeon).", "r²SCAN single point, in our DFT code, 2 runs (74 to 108 atoms): 57 to 79 s each on one H100.", "r²SCAN relaxation of one of the parted halves, in our DFT code, 2 runs (35 to 74 atoms): 92 to 246 s each on 16 vCPUs (AMD EPYC, Intel Xeon).", "r²SCAN single point, in our DFT code, in which at least one calculation stopped for want of memory: 1,136 s on 16 vCPUs (Intel Xeon).", "PBEsol relaxation of a bulk crystal, in our DFT code (1 atoms): 6 s on 8 vCPUs (AMD EPYC).", "PBEsol single point, in our DFT code, 2 runs (35 to 74 atoms): 335 to 1,080 s each on 16 vCPUs (AMD EPYC, Intel Xeon).", "RPBE relaxation of a bulk crystal, in our DFT code (1 atoms): 6 s on 8 vCPUs (AMD EPYC).", "RPBE single point, in our DFT code, in which at least one calculation stopped for want of memory: 254 s on 16 vCPUs (Intel Xeon).", "RPBE single point, in our DFT code (74 atoms): 32 s on one H100.", "r²SCAN single point, in our DFT code (35 atoms): 849 s on 16 vCPUs (Intel Xeon).", "RPBE single point, in our DFT code (35 atoms): 290 s on 16 vCPUs (AMD EPYC).", "PBEsol single point, in our DFT code (108 atoms): 1,672 s on 32 vCPUs (Intel Xeon).", "RPBE single point, in our DFT code (108 atoms): 576 s on 32 vCPUs (AMD EPYC).", "PBEsol single point of a strained bulk crystal, in our DFT code (1 atoms): 28 s on 16 vCPUs (Intel Xeon).", "RPBE single point of a strained bulk crystal, in our DFT code (1 atoms): 49 s on 16 vCPUs (Intel Xeon).", "r²SCAN transmission in our DFT code (178 atoms): 67 s on one H100.", "PBEsol transmission in our DFT code (178 atoms): 58 s on one H100.", "LAK transmission in our DFT code (178 atoms): 79 s on one H100."]}